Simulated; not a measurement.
{"material": "amorphous Hf₀.₉Si₀.₁O₂ on 4H-SiC", "family": "amorphous insulators on GaN and silicon carbide", "design": {"channel": "4H-SiC", "host": "Hf", "guest": "Si", "share": 0.1, "nitrogen": 0}, "what": "one periodic stack of amorphous Hf₀.₉Si₀.₁O₂ and 4H-SiC(0001), with two interfaces", "formula": "Hf28C120H24O74Si123", "method": "Quenched from the melt with the learned potential PET-MAD, and partly relaxed in r²SCAN with the channel's inner planes held. The barriers use this stack's line-up, HSE06 edges for the channel, and dielectric-dependent PBE0 edges for the vibrating glass. The channel is two mirrored halves, whose backs are capped with hydrogen and face each other across a gap.", "check_against_measurements": {"summary": "Barriers for holes were compared with 18 photoemission values from three groups, mostly of simple oxides on GaN. A change of insulator within one group's values was 0.63 eV off, against 1.03 eV for predicting no change, but among the metal oxides alone it was hardly better than predicting no change. Barriers for electrons failed the same check (1.6 eV off, no better than no change), and oxynitrides, the interface's own dipole and the other properties are unchecked.", "properties": {"barrier for holes": {"bar": "missed, with an error in a change of 0.63 eV, where 0.5 was allowed and predicting no change gives 1.03", "least_change_taken_as_resolved": "0.65 eV"}}, "failed": {"barrier for electrons": "an error in a change of 1.63 eV, against a bar of 0.50 and 1.60 for predicting no change"}}, "known_limit": "Against 12 measured cases on GaN and SiC, ten of this method's conduction edges were within about 0.8 eV, as often high as low. MgO's was about 3 eV too low, and that of an oxide of Al and Ti 1.5 eV too high. So a change in the barrier for electrons between insulators was no better than predicting none.", "caveats": ["By our own rule, a cell is partly crystallised if its cations' strongest Bragg peak is over half a perfect crystal's. Glassy ones have 0.15 to 0.4 of it, and some lie between.", "The hybrid's gaps of these glasses can miss those of real films by about 2 eV either way. Silica's is 9.9 eV against a measured 8.9 (Afanas'ev and Stesmans, 2000), and MgO's barriers on GaN are 2.3 eV for holes and 0.1 for electrons, against a measured 1.2 and 2.8 (Supardan and colleagues, 2019)."], "against_photoemission": "This very pair wasn't compared. In the check's HfO₂ on 4H-SiC, the insulator's conduction edge over the channel's valence edge is 0.23 eV above one group's measured value, and the barrier for holes is 0.57 eV above one group's measured value. This design may miss by another amount.", "quench_ps": 13.8, "partly_crystallised": false, "strongest_bragg_peak_of_the_cations": 0.326, "barriers_ev": {"electrons": 1.116, "holes": 2.224}, "r2scan_gap_at_one_k_point_ev": 2.087, "largest_force_left_ev_angstrom": 0.065, "structure_from_learned_potential": {"lattice_angstrom": [[9.228, 5.328, 0.0], [-9.228, 5.328, 0.0], [0.0, 0.0, 43.486]], "sites_fractional": [["Si", 0.0031, 0.5025, 0.6303], ["Si", 0.166, 0.8303, 0.6315], ["Si", 0.0006, 0.9988, 0.6303], ["Si", 0.1686, 0.3341, 0.6299], ["Si", 0.3354, 0.6693, 0.6312], ["Si", 0.3375, 0.17, 0.6292], ["Si", 0.4999, 0.5008, 0.6297], ["Si", 0.6673, 0.8328, 0.6323], ["Si", 0.5044, 0.0009, 0.6299], ["Si", 0.6672, 0.3361, 0.6295], ["Si", 0.8329, 0.6712, 0.6316], ["Si", 0.8404, 0.1722, 0.6298], ["C", 0.169, 0.6677, 0.6159], ["C", 0.3351, 0.9998, 0.6171], ["C", 0.1681, 0.1669, 0.6157], ["C", 0.3336, 0.5018, 0.6162], ["C", 0.5029, 0.8343, 0.6162], ["C", 0.5022, 0.3353, 0.6148], ["C", 0.6667, 0.6686, 0.616], ["C", 0.8336, 0.0005, 0.617], ["C", 0.6702, 0.1696, 0.6161], ["C", 0.8349, 0.5033, 0.617], ["C", 0.0015, 0.8336, 0.6162], ["C", 0.0037, 0.3362, 0.6152], ["Si", 0.1671, 0.6668, 0.5726], ["Si", 0.3333, 0.9995, 0.5728], ["Si", 0.1667, 0.1666, 0.5723], ["Si", 0.3331, 0.5005, 0.5725], ["Si", 0.5006, 0.8332, 0.5726], ["Si", 0.5005, 0.3338, 0.5719], ["Si", 0.6667, 0.6674, 0.5726], ["Si", 0.8329, 0.9996, 0.5728], ["Si", 0.6672, 0.1671, 0.5723], ["Si", 0.8336, 0.501, 0.5728], ["Si", 0.0002, 0.8331, 0.5727], ["Si", 0.0008, 0.3339, 0.5721], ["C", 0.1667, 0.5, 0.5579], ["C", 0.3333, 0.8333, 0.5579], ["C", 0.1667, 1.0, 0.5579], ["C", 0.3333, 0.3333, 0.5579], ["C", 0.5, 0.6667, 0.5579], ["C", 0.5, 0.1667, 0.5579], ["C", 0.6667, 0.5, 0.5579], ["C", 0.8333, 0.8333, 0.5579], ["C", 0.6667, 1.0, 0.5579], ["C", 0.8333, 0.3333, 0.5579], ["C", 0.0, 0.6667, 0.5579], ["C", 0.0, 0.1667, 0.5579], ["Si", 0.1667, 0.5, 0.5144], ["Si", 0.3333, 0.8333, 0.5144], ["Si", 0.1667, 1.0, 0.5144], ["Si", 0.3333, 0.3333, 0.5144], ["Si", 0.5, 0.6667, 0.5144], ["Si", 0.5, 0.1667, 0.5144], ["Si", 0.6667, 0.5, 0.5144], ["Si", 0.8333, 0.8333, 0.5144], ["Si", 0.6667, 1.0, 0.5144], ["Si", 0.8333, 0.3333, 0.5144], ["Si", 0.0, 0.6667, 0.5144], ["Si", 0.0, 0.1667, 0.5144], ["C", 0.1667, 0.6667, 0.4999], ["C", 0.3333, 0.0, 0.4999], ["C", 0.1667, 0.1667, 0.4999], ["C", 0.3333, 0.5, 0.4999], ["C", 0.5, 0.8333, 0.4999], ["C", 0.5, 0.3333, 0.4999], ["C", 0.6667, 0.6667, 0.4999], ["C", 0.8333, 0.0, 0.4999], ["C", 0.6667, 0.1667, 0.4999], ["C", 0.8333, 0.5, 0.4999], ["C", 0.0, 0.8333, 0.4999], ["C", 0.0, 0.3333, 0.4999], ["Si", 0.1667, 0.6667, 0.4565], ["Si", 0.3333, 0.0, 0.4565], ["Si", 0.1667, 0.1667, 0.4565], ["Si", 0.3333, 0.5, 0.4565], ["Si", 0.5, 0.8333, 0.4565], ["Si", 0.5, 0.3333, 0.4565], ["Si", 0.6667, 0.6667, 0.4565], ["Si", 0.8333, 0.0, 0.4565], ["Si", 0.6667, 0.1667, 0.4565], ["Si", 0.8333, 0.5, 0.4565], ["Si", 0.0, 0.8333, 0.4565], ["Si", 0.0, 0.3333, 0.4565], ["C", 1.0, 0.5, 0.4421], ["C", 0.1667, 0.8333, 0.4421], ["C", 0.0, 0.0, 0.4421], ["C", 0.1667, 0.3333, 0.4421], ["C", 0.3333, 0.6667, 0.4421], ["C", 0.3333, 0.1667, 0.4421], ["C", 0.5, 0.5, 0.4421], ["C", 0.6667, 0.8333, 0.4421], ["C", 0.5, 1.0, 0.4421], ["C", 0.6667, 0.3333, 0.4421], ["C", 0.8333, 0.6667, 0.4421], ["C", 0.8333, 0.1667, 0.4421], ["Si", 1.0, 0.5, 0.3986], ["Si", 0.1667, 0.8333, 0.3986], ["Si", 0.0, 0.0, 0.3986], ["Si", 0.1667, 0.3333, 0.3986], ["Si", 0.3333, 0.6667, 0.3986], ["Si", 0.3333, 0.1667, 0.3986], ["Si", 0.5, 0.5, 0.3986], ["Si", 0.6667, 0.8333, 0.3986], ["Si", 0.5, 1.0, 0.3986], ["Si", 0.6667, 0.3333, 0.3986], ["Si", 0.8333, 0.6667, 0.3986], ["Si", 0.8333, 0.1667, 0.3986], ["C", 0.1667, 0.6667, 0.3841], ["C", 0.3333, 0.0, 0.3841], ["C", 0.1667, 0.1667, 0.3841], ["C", 0.3333, 0.5, 0.3841], ["C", 0.5, 0.8333, 0.3841], ["C", 0.5, 0.3333, 0.3841], ["C", 0.6667, 0.6667, 0.3841], ["C", 0.8333, 0.0, 0.3841], ["C", 0.6667, 0.1667, 0.3841], ["C", 0.8333, 0.5, 0.3841], ["C", 0.0, 0.8333, 0.3841], ["C", 0.0, 0.3333, 0.3841], ["H", 0.1667, 0.6667, 0.3595], ["H", 0.3333, 0.0, 0.3595], ["H", 0.1667, 0.1667, 0.3595], ["H", 0.3333, 0.5, 0.3595], ["H", 0.5, 0.8333, 0.3595], ["H", 0.5, 0.3333, 0.3595], ["H", 0.6667, 0.6667, 0.3595], ["H", 0.8333, 0.0, 0.3595], ["H", 0.6667, 0.1667, 0.3595], ["H", 0.8333, 0.5, 0.3595], ["H", 0.0, 0.8333, 0.3595], ["H", 0.0, 0.3333, 0.3595], ["Si", 0.0009, 0.5053, 0.9975], ["Si", 0.1664, 0.8335, 0.9982], ["Si", 0.0044, 0.0084, 0.9983], ["Si", 0.172, 0.3395, 0.001], ["Si", 0.343, 0.6726, 0.9969], ["Si", 0.3305, 0.1628, 0.0012], ["Si", 0.498, 0.5003, 0.0012], ["Si", 0.6653, 0.8379, 0.0007], ["Si", 0.4945, 0.996, 0.9979], ["Si", 0.6698, 0.3376, 0.9987], ["Si", 0.8261, 0.6677, 0.9979], ["Si", 0.8341, 0.1678, 0.0078], ["C", 0.1693, 0.6674, 0.0122], ["C", 0.332, 0.9983, 0.0146], ["C", 0.168, 0.17, 0.015], ["C", 0.3344, 0.5046, 0.0149], ["C", 0.5005, 0.8377, 0.015], ["C", 0.5008, 0.3318, 0.0145], ["C", 0.6647, 0.6694, 0.0146], ["C", 0.8367, 0.0023, 0.0149], ["C", 0.665, 0.1667, 0.0126], ["C", 0.8344, 0.5038, 0.0131], ["C", 0.9979, 0.8355, 0.0118], ["C", 0.0007, 0.3375, 0.0137], ["Si", 0.1675, 0.6671, 0.0566], ["Si", 0.3329, 0.9988, 0.0577], ["Si", 0.1673, 0.167, 0.0581], ["Si", 0.334, 0.5015, 0.0578], ["Si", 0.4989, 0.8334, 0.0577], ["Si", 0.5002, 0.3331, 0.0578], ["Si", 0.6662, 0.6669, 0.0577], ["Si", 0.8342, 0.9998, 0.0587], ["Si", 0.6652, 0.1662, 0.058], ["Si", 0.8337, 0.5016, 0.0571], ["Si", 0.9996, 0.8336, 0.0566], ["Si", 0.0008, 0.335, 0.0584], ["C", 0.1667, 0.5, 0.0723], ["C", 0.3333, 0.8333, 0.0723], ["C", 0.1667, 1.0, 0.0723], ["C", 0.3333, 0.3333, 0.0723], ["C", 0.5, 0.6667, 0.0723], ["C", 0.5, 0.1667, 0.0723], ["C", 0.6667, 0.5, 0.0723], ["C", 0.8333, 0.8333, 0.0723], ["C", 0.6667, 1.0, 0.0723], ["C", 0.8333, 0.3333, 0.0723], ["C", 0.0, 0.6667, 0.0723], ["C", 0.0, 0.1667, 0.0723], ["Si", 0.1667, 0.5, 0.1158], ["Si", 0.3333, 0.8333, 0.1158], ["Si", 0.1667, 1.0, 0.1158], ["Si", 0.3333, 0.3333, 0.1158], ["Si", 0.5, 0.6667, 0.1158], ["Si", 0.5, 0.1667, 0.1158], ["Si", 0.6667, 0.5, 0.1158], ["Si", 0.8333, 0.8333, 0.1158], ["Si", 0.6667, 1.0, 0.1158], ["Si", 0.8333, 0.3333, 0.1158], ["Si", 0.0, 0.6667, 0.1158], ["Si", 0.0, 0.1667, 0.1158], ["C", 0.1667, 0.6667, 0.1303], ["C", 0.3333, 0.0, 0.1303], ["C", 0.1667, 0.1667, 0.1303], ["C", 0.3333, 0.5, 0.1303], ["C", 0.5, 0.8333, 0.1303], ["C", 0.5, 0.3333, 0.1303], ["C", 0.6667, 0.6667, 0.1303], ["C", 0.8333, 0.0, 0.1303], ["C", 0.6667, 0.1667, 0.1303], ["C", 0.8333, 0.5, 0.1303], ["C", 0.0, 0.8333, 0.1303], ["C", 0.0, 0.3333, 0.1303], ["Si", 0.1667, 0.6667, 0.1737], ["Si", 0.3333, 0.0, 0.1737], ["Si", 0.1667, 0.1667, 0.1737], ["Si", 0.3333, 0.5, 0.1737], ["Si", 0.5, 0.8333, 0.1737], ["Si", 0.5, 0.3333, 0.1737], ["Si", 0.6667, 0.6667, 0.1737], ["Si", 0.8333, 0.0, 0.1737], ["Si", 0.6667, 0.1667, 0.1737], ["Si", 0.8333, 0.5, 0.1737], ["Si", 0.0, 0.8333, 0.1737], ["Si", 0.0, 0.3333, 0.1737], ["C", 1.0, 0.5, 0.1881], ["C", 0.1667, 0.8333, 0.1881], ["C", 0.0, 0.0, 0.1881], ["C", 0.1667, 0.3333, 0.1881], ["C", 0.3333, 0.6667, 0.1881], ["C", 0.3333, 0.1667, 0.1881], ["C", 0.5, 0.5, 0.1881], ["C", 0.6667, 0.8333, 0.1881], ["C", 0.5, 1.0, 0.1881], ["C", 0.6667, 0.3333, 0.1881], ["C", 0.8333, 0.6667, 0.1881], ["C", 0.8333, 0.1667, 0.1881], ["Si", 1.0, 0.5, 0.2316], ["Si", 0.1667, 0.8333, 0.2316], ["Si", 0.0, 0.0, 0.2316], ["Si", 0.1667, 0.3333, 0.2316], ["Si", 0.3333, 0.6667, 0.2316], ["Si", 0.3333, 0.1667, 0.2316], ["Si", 0.5, 0.5, 0.2316], ["Si", 0.6667, 0.8333, 0.2316], ["Si", 0.5, 1.0, 0.2316], ["Si", 0.6667, 0.3333, 0.2316], ["Si", 0.8333, 0.6667, 0.2316], ["Si", 0.8333, 0.1667, 0.2316], ["C", 0.1667, 0.6667, 0.2461], ["C", 0.3333, 0.0, 0.2461], ["C", 0.1667, 0.1667, 0.2461], ["C", 0.3333, 0.5, 0.2461], ["C", 0.5, 0.8333, 0.2461], ["C", 0.5, 0.3333, 0.2461], ["C", 0.6667, 0.6667, 0.2461], ["C", 0.8333, 0.0, 0.2461], ["C", 0.6667, 0.1667, 0.2461], ["C", 0.8333, 0.5, 0.2461], ["C", 0.0, 0.8333, 0.2461], ["C", 0.0, 0.3333, 0.2461], ["H", 0.1667, 0.6667, 0.2707], ["H", 0.3333, 0.0, 0.2707], ["H", 0.1667, 0.1667, 0.2707], ["H", 0.3333, 0.5, 0.2707], ["H", 0.5, 0.8333, 0.2707], ["H", 0.5, 0.3333, 0.2707], ["H", 0.6667, 0.6667, 0.2707], ["H", 0.8333, 0.0, 0.2707], ["H", 0.6667, 0.1667, 0.2707], ["H", 0.8333, 0.5, 0.2707], ["H", 0.0, 0.8333, 0.2707], ["H", 0.0, 0.3333, 0.2707], ["O", 0.1553, 0.5518, 0.7251], ["Hf", 0.1713, 0.5538, 0.7729], ["Hf", 0.8357, 0.141, 0.8865], ["O", 0.667, 0.3364, 0.9609], ["Hf", 0.1298, 0.9799, 0.8129], ["O", 0.6625, 0.828, 0.6708], ["O", 0.7175, 0.4362, 0.7687], ["O", 0.1728, 0.9895, 0.9043], ["O", 0.1219, 0.7158, 0.764], ["Si", 0.5803, 0.2163, 0.8769], ["O", 0.8351, 0.1348, 0.7711], ["O", 0.7171, 0.762, 0.9139], ["O", 0.6546, 0.3265, 0.6682], ["O", 0.4164, 0.7531, 0.8407], ["O", 0.9576, 0.2701, 0.9198], ["Hf", 0.9209, 0.4611, 0.9174], ["O", 0.3571, 0.8892, 0.7244], ["Hf", 0.6901, 0.1781, 0.6948], ["O", 0.5565, 0.0799, 0.8562], ["O", 0.0205, 0.098, 0.8102], ["O", 0.0042, 0.0008, 0.668], ["Hf", 0.1505, 0.3046, 0.8279], ["O", 0.238, 0.4191, 0.8682], ["Hf", 0.6788, 0.917, 0.7617], ["O", 0.8537, 0.1946, 0.6678], ["O", 0.0096, 0.4984, 0.6677], ["O", 0.676, 0.8626, 0.9646], ["O", 0.7236, 0.2874, 0.8155], ["O", 0.1436, 0.3446, 0.7809], ["Hf", 0.9274, 0.4333, 0.8338], ["O", 0.0471, 0.531, 0.88], ["Si", 0.092, 0.0165, 0.8766], ["O", 0.8257, 0.6861, 0.6685], ["O", 0.6524, 0.0153, 0.7215], ["O", 0.5405, 0.3243, 0.8576], ["O", 0.1741, 0.8402, 0.961], ["Hf", 0.5913, 0.3869, 0.8097], ["O", 0.3479, 0.6841, 0.6687], ["O", 0.5677, 0.2172, 0.7262], ["O", 0.9444, 0.2566, 0.8465], ["O", 0.3179, 0.3019, 0.9119], ["Hf", 0.5503, 0.7969, 0.9275], ["Hf", 0.1409, 0.7738, 0.7136], ["O", 0.3229, 0.1527, 0.963], ["Hf", 0.3175, 0.9513, 0.9288], ["O", 0.6479, 0.5969, 0.7962], ["Hf", 0.4415, 0.4516, 0.8771], ["Hf", 0.4872, 0.324, 0.9403], ["O", 0.6052, 0.6331, 0.8538], ["O", 0.1614, 0.3231, 0.6681], ["O", 0.581, 0.7555, 0.7287], ["O", 0.4917, 0.4845, 0.9643], ["Hf", 0.0372, 0.3784, 0.6991], ["O", 0.7583, 0.2999, 0.8861], ["Hf", 0.47, 0.9473, 0.8216], ["Hf", 0.795, 0.7308, 0.832], ["O", 0.9937, 0.5002, 0.96], ["Hf", 0.528, 0.3759, 0.6984], ["O", 0.6615, 0.9829, 0.9032], ["Hf", 0.3634, 0.0922, 0.7462], ["Hf", 0.4896, 0.6383, 0.8121], ["O", 0.1895, 0.0753, 0.7722], ["Hf", 0.1681, 0.1417, 0.6938], ["O", 0.7995, 0.6557, 0.9609], ["O", 0.3287, 0.8039, 0.9029], ["O", 0.6074, 0.4879, 0.9105], ["O", 0.6745, 0.8416, 0.8067], ["O", 0.2013, 0.1329, 0.8505], ["O", 0.385, 0.6751, 0.7792], ["O", 0.4773, 0.209, 0.7846], ["O", 0.344, 0.186, 0.667], ["O", 0.1711, 0.3465, 0.964], ["Hf", 0.7661, 0.7491, 0.707], ["O", 0.8262, 0.5598, 0.831], ["O", 0.014, 0.0416, 0.9614], ["O", 0.5249, 0.0044, 0.6681], ["O", 0.9934, 0.0805, 0.8912], ["O", 0.9282, 0.7079, 0.7273], ["O", 0.1742, 0.9798, 0.718], ["O", 0.9868, 0.8773, 0.8544], ["O", 0.1597, 0.8135, 0.6688], ["Hf", 0.904, 0.6291, 0.7702], ["O", 0.8513, 0.315, 0.7239], ["O", 0.9457, 0.8047, 0.796], ["O", 0.8778, 0.6166, 0.9089], ["O", 0.2806, 0.924, 0.8188], ["O", 0.5615, 0.0171, 0.7798], ["O", 0.3792, 0.6898, 0.9607], ["O", 0.4958, 0.4898, 0.6668], ["O", 0.3925, 0.4153, 0.8231], ["O", 0.4797, 0.9915, 0.9604], ["O", 0.6461, 0.5509, 0.7206], ["Hf", 0.7209, 0.247, 0.7686], ["O", 0.9505, 0.4604, 0.7856], ["Si", 0.7534, 0.6417, 0.9243], ["Hf", 0.4882, 0.8296, 0.6989], ["Hf", 0.1137, 0.2034, 0.9317], ["O", 0.1514, 0.5204, 0.8247], ["O", 0.8599, 0.9255, 0.7431], ["O", 0.4261, 0.6186, 0.8986], ["Hf", 0.2692, 0.6291, 0.8739], ["Hf", 0.0187, 0.1288, 0.7639], ["O", 0.3497, 0.2567, 0.7244], ["O", 0.4849, 0.1632, 0.9084], ["O", 0.0686, 0.2202, 0.7213]]}, "structure_after_r2scan": {"lattice_angstrom": [[9.228, 5.328, 0.0], [-9.228, 5.328, 0.0], [0.0, 0.0, 43.486]], "sites_fractional": [["Si", 0.0026, 0.5008, 0.631], ["Si", 0.164, 0.8288, 0.6307], ["Si", 0.9997, 0.997, 0.6303], ["Si", 0.1671, 0.3312, 0.6299], ["Si", 0.3327, 0.6667, 0.6304], ["Si", 0.3361, 0.1688, 0.6292], ["Si", 0.4987, 0.4993, 0.6299], ["Si", 0.6655, 0.8309, 0.6318], ["Si", 0.5018, 0.9992, 0.6295], ["Si", 0.6654, 0.3349, 0.6295], ["Si", 0.8311, 0.6695, 0.6317], ["Si", 0.838, 0.1699, 0.6296], ["C", 0.1668, 0.6657, 0.6156], ["C", 0.3335, 0.9989, 0.6168], ["C", 0.1668, 0.1651, 0.6156], ["C", 0.3322, 0.4994, 0.6162], ["C", 0.501, 0.8328, 0.6159], ["C", 0.5009, 0.3342, 0.6148], ["C", 0.6651, 0.6666, 0.616], ["C", 0.8327, 0.9992, 0.617], ["C", 0.6685, 0.1682, 0.616], ["C", 0.8342, 0.5018, 0.6174], ["C", 0.9994, 0.8318, 0.6159], ["C", 0.0024, 0.3345, 0.6155], ["Si", 0.1665, 0.6662, 0.5724], ["Si", 0.333, 0.9994, 0.5727], ["Si", 0.1665, 0.1662, 0.5723], ["Si", 0.3329, 0.4999, 0.5725], ["Si", 0.5003, 0.8329, 0.5725], ["Si", 0.5003, 0.3337, 0.5719], ["Si", 0.6663, 0.6669, 0.5726], ["Si", 0.8329, 0.9994, 0.5728], ["Si", 0.667, 0.167, 0.5723], ["Si", 0.8336, 0.5007, 0.573], ["Si", 0.9997, 0.8327, 0.5726], ["Si", 0.0007, 0.3338, 0.5723], ["C", 0.1667, 0.5, 0.5579], ["C", 0.3333, 0.8333, 0.5579], ["C", 0.1667, 1.0, 0.5579], ["C", 0.3333, 0.3333, 0.5579], ["C", 0.5, 0.6667, 0.5579], ["C", 0.5, 0.1667, 0.5579], ["C", 0.6667, 0.5, 0.5579], ["C", 0.8333, 0.8333, 0.5579], ["C", 0.6667, 1.0, 0.5579], ["C", 0.8333, 0.3333, 0.5579], ["C", 0.0, 0.6667, 0.5579], ["C", 0.0, 0.1667, 0.5579], ["Si", 0.1667, 0.5, 0.5144], ["Si", 0.3333, 0.8333, 0.5144], ["Si", 0.1667, 1.0, 0.5144], ["Si", 0.3333, 0.3333, 0.5144], ["Si", 0.5, 0.6667, 0.5144], ["Si", 0.5, 0.1667, 0.5144], ["Si", 0.6667, 0.5, 0.5144], ["Si", 0.8333, 0.8333, 0.5144], ["Si", 0.6667, 1.0, 0.5144], ["Si", 0.8333, 0.3333, 0.5144], ["Si", 0.0, 0.6667, 0.5144], ["Si", 0.0, 0.1667, 0.5144], ["C", 0.1667, 0.6667, 0.4999], ["C", 0.3333, 0.0, 0.4999], ["C", 0.1667, 0.1667, 0.4999], ["C", 0.3333, 0.5, 0.4999], ["C", 0.5, 0.8333, 0.4999], ["C", 0.5, 0.3333, 0.4999], ["C", 0.6667, 0.6667, 0.4999], ["C", 0.8333, 0.0, 0.4999], ["C", 0.6667, 0.1667, 0.4999], ["C", 0.8333, 0.5, 0.4999], ["C", 0.0, 0.8333, 0.4999], ["C", 0.0, 0.3333, 0.4999], ["Si", 0.1667, 0.6667, 0.4565], ["Si", 0.3333, 0.0, 0.4565], ["Si", 0.1667, 0.1667, 0.4565], ["Si", 0.3333, 0.5, 0.4565], ["Si", 0.5, 0.8333, 0.4565], ["Si", 0.5, 0.3333, 0.4565], ["Si", 0.6667, 0.6667, 0.4565], ["Si", 0.8333, 0.0, 0.4565], ["Si", 0.6667, 0.1667, 0.4565], ["Si", 0.8333, 0.5, 0.4565], ["Si", 0.0, 0.8333, 0.4565], ["Si", 0.0, 0.3333, 0.4565], ["C", 1.0, 0.5, 0.4421], ["C", 0.1667, 0.8333, 0.4421], ["C", 0.0, 0.0, 0.4421], ["C", 0.1667, 0.3333, 0.4421], ["C", 0.3333, 0.6667, 0.4421], ["C", 0.3333, 0.1667, 0.4421], ["C", 0.5, 0.5, 0.4421], ["C", 0.6667, 0.8333, 0.4421], ["C", 0.5, 1.0, 0.4421], ["C", 0.6667, 0.3333, 0.4421], ["C", 0.8333, 0.6667, 0.4421], ["C", 0.8333, 0.1667, 0.4421], ["Si", 1.0, 0.5, 0.3986], ["Si", 0.1667, 0.8333, 0.3986], ["Si", 0.0, 0.0, 0.3986], ["Si", 0.1667, 0.3333, 0.3986], ["Si", 0.3333, 0.6667, 0.3986], ["Si", 0.3333, 0.1667, 0.3986], ["Si", 0.5, 0.5, 0.3986], ["Si", 0.6667, 0.8333, 0.3986], ["Si", 0.5, 1.0, 0.3986], ["Si", 0.6667, 0.3333, 0.3986], ["Si", 0.8333, 0.6667, 0.3986], ["Si", 0.8333, 0.1667, 0.3986], ["C", 0.1667, 0.6667, 0.3841], ["C", 0.3333, 0.0, 0.3841], ["C", 0.1667, 0.1667, 0.3841], ["C", 0.3333, 0.5, 0.3841], ["C", 0.5, 0.8333, 0.3841], ["C", 0.5, 0.3333, 0.3841], ["C", 0.6667, 0.6667, 0.3841], ["C", 0.8333, 0.0, 0.3841], ["C", 0.6667, 0.1667, 0.3841], ["C", 0.8333, 0.5, 0.3841], ["C", 0.0, 0.8333, 0.3841], ["C", 0.0, 0.3333, 0.3841], ["H", 0.1667, 0.6667, 0.3595], ["H", 0.3333, 0.0, 0.3595], ["H", 0.1667, 0.1667, 0.3595], ["H", 0.3333, 0.5, 0.3595], ["H", 0.5, 0.8333, 0.3595], ["H", 0.5, 0.3333, 0.3595], ["H", 0.6667, 0.6667, 0.3595], ["H", 0.8333, 0.0, 0.3595], ["H", 0.6667, 0.1667, 0.3595], ["H", 0.8333, 0.5, 0.3595], ["H", 0.0, 0.8333, 0.3595], ["H", 0.0, 0.3333, 0.3595], ["Si", 0.9998, 0.5028, 0.9977], ["Si", 0.1648, 0.8314, 0.9987], ["Si", 0.0022, 0.0049, 0.9989], ["Si", 0.1704, 0.3363, 0.0007], ["Si", 0.3411, 0.6701, 0.9972], ["Si", 0.3286, 0.1607, 0.0014], ["Si", 0.4973, 0.4987, 0.001], ["Si", 0.6642, 0.8352, 0.001], ["Si", 0.4938, 0.9942, 0.9984], ["Si", 0.6698, 0.3354, 0.9988], ["Si", 0.8258, 0.6653, 0.9983], ["Si", 0.8332, 0.1657, 0.0074], ["C", 0.1682, 0.6655, 0.0124], ["C", 0.3309, 0.9967, 0.0148], ["C", 0.1665, 0.1677, 0.0152], ["C", 0.3333, 0.5021, 0.0147], ["C", 0.4996, 0.8353, 0.0151], ["C", 0.5001, 0.3302, 0.0142], ["C", 0.6642, 0.6672, 0.0147], ["C", 0.835, 0.0003, 0.015], ["C", 0.6645, 0.165, 0.0129], ["C", 0.8338, 0.5019, 0.0133], ["C", 0.9966, 0.8331, 0.0122], ["C", 1.0, 0.3353, 0.0137], ["Si", 0.1672, 0.6665, 0.0566], ["Si", 0.3326, 0.9985, 0.0577], ["Si", 0.167, 0.1666, 0.0581], ["Si", 0.3337, 0.501, 0.0577], ["Si", 0.4987, 0.833, 0.0577], ["Si", 0.5002, 0.3328, 0.0576], ["Si", 0.6658, 0.6664, 0.0577], ["Si", 0.8338, 0.9995, 0.0587], ["Si", 0.6653, 0.1659, 0.0581], ["Si", 0.8335, 0.501, 0.0571], ["Si", 0.9994, 0.8332, 0.0568], ["Si", 0.0005, 0.3344, 0.0583], ["C", 0.1667, 0.5, 0.0723], ["C", 0.3333, 0.8333, 0.0723], ["C", 0.1667, 1.0, 0.0723], ["C", 0.3333, 0.3333, 0.0723], ["C", 0.5, 0.6667, 0.0723], ["C", 0.5, 0.1667, 0.0723], ["C", 0.6667, 0.5, 0.0723], ["C", 0.8333, 0.8333, 0.0723], ["C", 0.6667, 1.0, 0.0723], ["C", 0.8333, 0.3333, 0.0723], ["C", 0.0, 0.6667, 0.0723], ["C", 0.0, 0.1667, 0.0723], ["Si", 0.1667, 0.5, 0.1158], ["Si", 0.3333, 0.8333, 0.1158], ["Si", 0.1667, 1.0, 0.1158], ["Si", 0.3333, 0.3333, 0.1158], ["Si", 0.5, 0.6667, 0.1158], ["Si", 0.5, 0.1667, 0.1158], ["Si", 0.6667, 0.5, 0.1158], ["Si", 0.8333, 0.8333, 0.1158], ["Si", 0.6667, 1.0, 0.1158], ["Si", 0.8333, 0.3333, 0.1158], ["Si", 0.0, 0.6667, 0.1158], ["Si", 0.0, 0.1667, 0.1158], ["C", 0.1667, 0.6667, 0.1303], ["C", 0.3333, 0.0, 0.1303], ["C", 0.1667, 0.1667, 0.1303], ["C", 0.3333, 0.5, 0.1303], ["C", 0.5, 0.8333, 0.1303], ["C", 0.5, 0.3333, 0.1303], ["C", 0.6667, 0.6667, 0.1303], ["C", 0.8333, 0.0, 0.1303], ["C", 0.6667, 0.1667, 0.1303], ["C", 0.8333, 0.5, 0.1303], ["C", 0.0, 0.8333, 0.1303], ["C", 0.0, 0.3333, 0.1303], ["Si", 0.1667, 0.6667, 0.1737], ["Si", 0.3333, 0.0, 0.1737], ["Si", 0.1667, 0.1667, 0.1737], ["Si", 0.3333, 0.5, 0.1737], ["Si", 0.5, 0.8333, 0.1737], ["Si", 0.5, 0.3333, 0.1737], ["Si", 0.6667, 0.6667, 0.1737], ["Si", 0.8333, 0.0, 0.1737], ["Si", 0.6667, 0.1667, 0.1737], ["Si", 0.8333, 0.5, 0.1737], ["Si", 0.0, 0.8333, 0.1737], ["Si", 0.0, 0.3333, 0.1737], ["C", 1.0, 0.5, 0.1881], ["C", 0.1667, 0.8333, 0.1881], ["C", 0.0, 0.0, 0.1881], ["C", 0.1667, 0.3333, 0.1881], ["C", 0.3333, 0.6667, 0.1881], ["C", 0.3333, 0.1667, 0.1881], ["C", 0.5, 0.5, 0.1881], ["C", 0.6667, 0.8333, 0.1881], ["C", 0.5, 1.0, 0.1881], ["C", 0.6667, 0.3333, 0.1881], ["C", 0.8333, 0.6667, 0.1881], ["C", 0.8333, 0.1667, 0.1881], ["Si", 1.0, 0.5, 0.2316], ["Si", 0.1667, 0.8333, 0.2316], ["Si", 0.0, 0.0, 0.2316], ["Si", 0.1667, 0.3333, 0.2316], ["Si", 0.3333, 0.6667, 0.2316], ["Si", 0.3333, 0.1667, 0.2316], ["Si", 0.5, 0.5, 0.2316], ["Si", 0.6667, 0.8333, 0.2316], ["Si", 0.5, 1.0, 0.2316], ["Si", 0.6667, 0.3333, 0.2316], ["Si", 0.8333, 0.6667, 0.2316], ["Si", 0.8333, 0.1667, 0.2316], ["C", 0.1667, 0.6667, 0.2461], ["C", 0.3333, 0.0, 0.2461], ["C", 0.1667, 0.1667, 0.2461], ["C", 0.3333, 0.5, 0.2461], ["C", 0.5, 0.8333, 0.2461], ["C", 0.5, 0.3333, 0.2461], ["C", 0.6667, 0.6667, 0.2461], ["C", 0.8333, 0.0, 0.2461], ["C", 0.6667, 0.1667, 0.2461], ["C", 0.8333, 0.5, 0.2461], ["C", 0.0, 0.8333, 0.2461], ["C", 0.0, 0.3333, 0.2461], ["H", 0.1667, 0.6667, 0.2707], ["H", 0.3333, 0.0, 0.2707], ["H", 0.1667, 0.1667, 0.2707], ["H", 0.3333, 0.5, 0.2707], ["H", 0.5, 0.8333, 0.2707], ["H", 0.5, 0.3333, 0.2707], ["H", 0.6667, 0.6667, 0.2707], ["H", 0.8333, 0.0, 0.2707], ["H", 0.6667, 0.1667, 0.2707], ["H", 0.8333, 0.5, 0.2707], ["H", 0.0, 0.8333, 0.2707], ["H", 0.0, 0.3333, 0.2707], ["O", 0.1622, 0.5145, 0.7267], ["Hf", 0.1601, 0.5305, 0.7725], ["Hf", 0.8311, 0.1292, 0.8879], ["O", 0.6686, 0.3325, 0.9608], ["Hf", 0.1293, 0.9659, 0.8138], ["O", 0.6577, 0.8243, 0.6702], ["O", 0.7069, 0.4331, 0.7703], ["O", 0.1716, 0.9947, 0.9077], ["O", 0.1058, 0.6886, 0.7595], ["Si", 0.5709, 0.2025, 0.8772], ["O", 0.8264, 0.1279, 0.7711], ["O", 0.7149, 0.753, 0.9144], ["O", 0.6502, 0.3247, 0.6682], ["O", 0.3972, 0.7386, 0.8413], ["O", 0.95, 0.2567, 0.9215], ["Hf", 0.9106, 0.446, 0.9184], ["O", 0.3468, 0.8711, 0.7236], ["Hf", 0.6841, 0.1766, 0.6939], ["O", 0.5392, 0.0645, 0.8562], ["O", 0.0145, 0.081, 0.8114], ["O", 0.0048, 0.9971, 0.6679], ["Hf", 0.1436, 0.2928, 0.8287], ["O", 0.2297, 0.4069, 0.8693], ["Hf", 0.6634, 0.9179, 0.7592], ["O", 0.8477, 0.1894, 0.6677], ["O", 0.0116, 0.4949, 0.6685], ["O", 0.6742, 0.857, 0.9647], ["O", 0.7059, 0.2683, 0.8145], ["O", 0.133, 0.3245, 0.7819], ["Hf", 0.9134, 0.407, 0.8342], ["O", 0.0376, 0.5129, 0.8816], ["Si", 0.0943, 0.0107, 0.8778], ["O", 0.8215, 0.6826, 0.6686], ["O", 0.6459, 0.0109, 0.7196], ["O", 0.5326, 0.3131, 0.8585], ["O", 0.1709, 0.836, 0.9615], ["Hf", 0.5801, 0.3785, 0.8107], ["O", 0.3405, 0.6772, 0.6679], ["O", 0.5645, 0.2152, 0.7267], ["O", 0.931, 0.2333, 0.8468], ["O", 0.3192, 0.2973, 0.9123], ["Hf", 0.547, 0.7867, 0.9281], ["Hf", 0.1331, 0.7758, 0.7123], ["O", 0.3191, 0.1494, 0.9633], ["Hf", 0.3156, 0.9449, 0.9298], ["O", 0.6624, 0.611, 0.8009], ["Hf", 0.4357, 0.4449, 0.8776], ["Hf", 0.4859, 0.3189, 0.9409], ["O", 0.6056, 0.6345, 0.8559], ["O", 0.159, 0.3153, 0.6681], ["O", 0.5695, 0.7496, 0.7279], ["O", 0.493, 0.4835, 0.964], ["Hf", 0.0332, 0.3641, 0.6988], ["O", 0.7492, 0.283, 0.8861], ["Hf", 0.477, 0.941, 0.8196], ["Hf", 0.8034, 0.6993, 0.8395], ["O", 0.9918, 0.4955, 0.9602], ["Hf", 0.5208, 0.3699, 0.6989], ["O", 0.6541, 0.9697, 0.9031], ["Hf", 0.3627, 0.0869, 0.7487], ["Hf", 0.4927, 0.6422, 0.814], ["O", 0.1702, 0.0484, 0.7717], ["Hf", 0.1667, 0.1377, 0.6942], ["O", 0.7997, 0.6504, 0.9613], ["O", 0.3172, 0.794, 0.9037], ["O", 0.6065, 0.4804, 0.9109], ["O", 0.6216, 0.8614, 0.805], ["O", 0.2026, 0.121, 0.8511], ["O", 0.3688, 0.6407, 0.7805], ["O", 0.4475, 0.2151, 0.786], ["O", 0.3429, 0.1851, 0.667], ["O", 0.1712, 0.3386, 0.9636], ["Hf", 0.7544, 0.7426, 0.7065], ["O", 0.8112, 0.5256, 0.839], ["O", 0.0089, 0.0335, 0.9619], ["O", 0.5197, 0.0021, 0.6676], ["O", 0.9924, 0.0742, 0.8908], ["O", 0.9215, 0.7132, 0.7271], ["O", 0.1769, 0.9774, 0.7179], ["O", 0.9956, 0.8644, 0.8576], ["O", 0.1562, 0.8129, 0.6678], ["Hf", 0.8967, 0.623, 0.7687], ["O", 0.8466, 0.3111, 0.7234], ["O", 0.9479, 0.7755, 0.8014], ["O", 0.8746, 0.6078, 0.9088], ["O", 0.2835, 0.9135, 0.8136], ["O", 0.5414, 0.0295, 0.775], ["O", 0.3752, 0.6859, 0.9609], ["O", 0.4943, 0.4878, 0.6671], ["O", 0.3913, 0.4158, 0.8251], ["O", 0.4787, 0.9889, 0.9609], ["O", 0.6408, 0.5457, 0.7212], ["Hf", 0.7232, 0.2488, 0.7672], ["O", 0.9362, 0.446, 0.7858], ["Si", 0.7516, 0.6328, 0.925], ["Hf", 0.4786, 0.8224, 0.6973], ["Hf", 0.1132, 0.192, 0.9321], ["O", 0.1322, 0.4946, 0.8252], ["O", 0.8432, 0.9109, 0.7454], ["O", 0.419, 0.6097, 0.8993], ["Hf", 0.2596, 0.6184, 0.8753], ["Hf", 0.0078, 0.1119, 0.765], ["O", 0.3449, 0.2502, 0.7252], ["O", 0.4814, 0.1546, 0.9093], ["O", 0.0544, 0.1992, 0.7217]]}, "definitions": "The barrier for holes is the channel's valence edge less the insulator's, and that for electrons is the insulator's conduction edge less the channel's. By our own rule, the glass's valence edge passes over one filled level for every 20 anions, which in oxides usually puts it 0.2 to 0.7 eV under the highest, and with nitrogen can put it further. Its conduction edge passes over up to as many empty levels that are spread over fewer than ten atoms.", "run_times": ["r²SCAN and HSE06 on the channel's crystal (8 atoms): 8 s on 16 vCPUs (Intel Xeon).", "melt, quench and vibrations of the glass with PET-MAD, 6 runs (99 atoms): 1,576 to 2,757 s each on 4 vCPUs (AMD EPYC).", "r²SCAN relaxation of the glass in the DFT code, 6 runs (99 atoms): 158 to 299 s each on 16 vCPUs (AMD EPYC, Intel Xeon).", "levels of the glass in the DFT code, once with HSE06 and twice with dielectric-dependent PBE0, 6 runs (99 atoms): 419 to 753 s each on 16 vCPUs (AMD EPYC, Intel Xeon).", "melt and quench of the insulator on the channel with PET-MAD, 10 runs (273 atoms): 605 to 1,688 s each on 16 vCPUs (AMD EPYC, Intel Xeon).", "r²SCAN relaxation of the stack in the DFT code, 10 runs (369 atoms): 255 to 599 s each on 16 vCPUs (Intel Xeon)."]}